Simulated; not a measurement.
{"formula": "RbMnTiSe3", "space_group": "P2_1/m", "property": "band gap", "method": {"name": "HSE06, without phonons or spin–orbit coupling", "program": "dft", "known_error": "In our tests on 44 magnetic insulators of 3d metals, HSE06 missed the measured gap, mostly an edge of absorption, by 0.7 eV on average, and was usually too wide."}, "notes": ["Whether the gap is direct is judged in the zone of the magnetic cell, which is twice as large as the crystal's primitive cell and folds its bands.", "HSE06 can hold up moments and open a false gap in a compound that is really a metal, as many with one d electron or a mixed valence are.", "The remaining notes are on the crystal's structure and ground state.", "r²SCAN+rVV10 can choose the wrong magnetic order, or give one to a crystal that really has none."], "structure": {"cell": {"a": 3.875, "b": 10.187, "c": 7.822, "beta": 103.23}, "sites": [["Rb", "2e", 0.2411, 0.25, 0.5043], ["Mn", "2e", 0.4973, 0.25, 0.0663], ["Ti", "2a", 0, 0, 0], ["Se", "2e", 0.9113, 0.25, 0.8685], ["Se", "4f", 0.379, 0.5447, 0.7683]], "relaxed_in": "r²SCAN+rVV10", "starting_structure": "a calculated one from the Alexandria database"}, "values": {"band_gap_eV": 1.62, "gap_type": "indirect, but nearly direct", "least_direct_gap_eV": 1.64}, "ground_state": {"method": "r²SCAN+rVV10", "program": "dft", "energy_above_hull_meV_per_atom": 37, "band_gap_eV": 0.55, "magnetic_order": "antiferromagnetic"}, "notes_on_the_results": {"notes": ["The remaining notes are on the crystal's structure and ground state.", "The crystal's relaxation began in space group Cmcm with 12 atoms in the primitive cell, and didn't keep that symmetry."]}, "run_times": {"this_property": ["HSE06 single point with band energies (24 atoms, 12 k-points, bands at 9 k-points, spin-polarised): 93 s on 32 vCPUs (Intel Xeon)."]}}